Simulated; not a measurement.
{"step": "Si–H → H in one of that atom's back bonds, in a cell of charge −1", "site": "a dangling bond on Si, backed by one Ge, one O and one Si", "place": "0.7 Å into the Si₀.₅Ge₀.₅ from interface 2, strained Si₀.₅Ge₀.₅(001) under SiO₂", "stack": "SiO₂ on strained Si₀.₅Ge₀.₅(001)", "series": ["H that leaves one passivated site, to end in a back bond (at H111, a dangling bond on Si, backed by one Ge, one O and one Si) in a stack of SiO₂ on strained Si₀.₅Ge₀.₅(001), by the charge", "the step X–H → H in one of that atom's back bonds, in a cell of charge −1 (X is the site's own atom), at the dangling bonds in a stack of SiO₂ on strained Si₀.₅Ge₀.₅(001)", "X–H → H in one of that atom's back bonds, in a cell of charge −1 (X is the site's own atom), at the dangling bond that H111 leaves in a stack of SiO₂ on Si(001) (model 3), and in stacks of the same bonding, by the channel's share of Ge"], "model": "The clean cell has 208 atoms and is 10.9 × 10.9 Å in the plane. It repeats 18 Å of Si₀.₅Ge₀.₅ and 12 Å of amorphous SiO₂, with no vacuum. In the plane the Si₀.₅Ge₀.₅ has r²SCAN's lattice constant of Si (a = 5.444 Å). The alloy is ordered, but its atoms that bond to the film's anions are all Si, and so are those that bear H. Its band edges are those of a 16-atom cell, which in r²SCAN lay within 0.06 eV (about 10% of the gap) of the mean of six random 64-atom ones. The film is one small, fully bonded network of about 2.2 g/cm³, which stands in for the glass. The channel's atoms with one, two and three bonds to O number 2, 5 and 2 at interface 1, and 2, 5 and 0 at interface 2. The cell has the bonds of a model of SiO₂ on Si(001). That is one of 48 networks that were annealed by switching bonds under a model of springs, with six H atoms on chosen sorts of site. The learned potential PET-MAD relaxed the lowest, and r²SCAN chose among eight for a low energy, a clean gap, a small field in the channel and a usual density. The cell was aged until 47 anneals and pushes with PET-MAD proposed nothing that r²SCAN put 0.01 eV lower. r²SCAN then relaxed its atoms and its period. A real interface has many local structures, and this is only one. The disorder of so small a cell leaves a built-in field of about 0.5 V/nm in the film, in HSE06, which shifts its levels with depth.", "method": "Plane-wave PAW DFT in our DFT code, with waves that fade out about a cutoff of 510 eV and end at 561, the one k-point (¼, ¼, ¼) and 0.01 eV of Gaussian smearing. A model of springs sketched routes for this step, with its possible partners and the sides from which they meet. A learned potential followed those, and proposed 2 routes. The meta-GGA r²SCAN took a single point at each one's top, and relaxed the ends of each, with all atoms free in a fixed lattice. It ran a climbing-image nudged elastic band of five inner images on 1 of them. The values in the screened hybrid HSE06 and the double range-separated hybrid HISS are single points on r²SCAN's structures. A charge's periodic images are removed by this study's own solution of Komsa and Pasquarello's model for layered dielectrics. A band edge is the bulk's in the same functional, lined up by the potential in its layer. Every functional's start, top and end were solved with a search for lower electronic states. This is one step at one site of one model, and another mechanism can be lower. The energies have no vibrations, tunnelling or temperature.", "known_errors": "Against 10 measured activation energies of H₂'s reaction with dangling bonds and of the H's loss, with zero-point terms, HSE06 was 0.35 eV off on average (16% of their size). That missed our marks, but beat predicting no change between like cases. The others' mean misses were: HISS 0.36 eV (17%), r²SCAN 0.39 eV (18%). At the Si and Ge of a channel, its barriers counted from H₂ in the gas were on average 0.33 eV too low (21%), and its energies to free an H atom 0.48 eV too high (18%). Some of the measured barriers count from H₂ dissolved in the oxide, which could move that first error by 0.1 eV (6%) either way. Those are all in Si, SiGe, SiC or SiO₂, and no other material's, passivant's or step's energy was checked. This stack's HSE06 barrier for electrons from Si₀.₅Ge₀.₅ into amorphous SiO₂, as a mean over its interfaces, is 0.70 eV (23%) under one laboratory's measurement. In 162 cases drawn at random, a wider search from another seed found a top over 0.1 eV lower in r²SCAN for 11, by up to 1.05 eV (65% of its barrier). In 124 cases, VASP's r²SCAN barrier on the same structures differed by 0.01 eV on average (0.9%).", "notes": ["The hybrids' values are single points on r²SCAN's path.", "In HSE06, HISS and r²SCAN throughout the step a carrier stays in the stack's own bands, or on atoms further from the site, so the reacting atoms have another charge than the cell's, and the energies have no correction."], "conventions": "The reaction energy is the end's less the start's. Each is this route's own local minimum, with the reactants or the products side by side, and their lowest form can lie well under it. Atoms keep their numbers in the clean stack, but for added ones and the site's own H, which follow those, and z runs across the layers. Each near atom is given in one periodic image, so a bond may cross the cell's edge. An IAO charge is an atom's charge in our DFT code's intrinsic atomic orbitals. This thin cell's gap is wider than the bulk's, so it can hold a carrier on atoms that it would leave in a thick layer.", "bonds_in_r²SCAN": {"broken": ["Si1–Si10"], "formed": ["Si10–H209"]}, "barrier_eV": {"HSE06": 1.92, "HISS": 2.16, "r²SCAN": 1.83}, "reverse_barrier_eV": {"HSE06": 0.07, "HISS": 0.12, "r²SCAN": 0.07}, "reaction_energy_eV": {"HSE06": 1.85, "HISS": 2.04, "r²SCAN": 1.76}, "agreement_of_the_functionals": {"spread_of_the_barrier": "0.33 eV, or 17% of HSE06's barrier", "all_give_the_reaction_energy_one_sign": true}, "paths": {"r²SCAN": {"distance_along_it_angstrom": [0.0, 0.48, 0.9, 1.38, 1.87, 2.33, 2.89], "uncorrected_energy_eV": [0.0, 0.04, 0.13, 0.41, 1.34, 1.83, 1.76], "lengths_angstrom": {"Si1–Si10": [2.34, 2.32, 2.31, 2.29, 2.49, 2.82, 3.11], "Si10–H209": [3.28, 3.16, 2.98, 2.61, 2.18, 1.88, 1.64]}}}, "hydrogen's_vibrations_in_r²SCAN": {"moving_atoms_with_all_others_held": ["H209"], "harmonic_modes_per_cm": {"start": [620, 786, 2330], "top": [225, 756, 1903], "end": [655, 852, 1579]}, "note": "The top's unstable mode needs atoms that are held here, so it isn't among these, and the top's zero-point term keeps a mode too many.", "zero_point_energy_to_add_eV": {"barrier": {"H": -0.053, "D": -0.037}, "reverse_barrier": {"H": -0.013, "D": -0.009}, "reaction_energy": {"H": -0.04, "D": -0.029}}}, "rates": {"about": "Estimates as (kT/h) exp(−barrier/kT), with any zero-point term above, and with no entropy or tunnelling. They are for atoms that already lie as at that end, so the supply of a reactant isn't in them. A barrier under 0.15 eV has none, nor has a path with no top between its ends, or an end that is held or that lies over a dip. The isotope ratio is from the harmonic partition functions of the modes above. An error of 0.1 eV is a factor of 18 at 125 °C, and of 6 at 400 °C.", "forward at 125 °C": {"log10_per_second": {"HSE06": -10.7, "HISS": -13.8, "r²SCAN": -9.6}, "spread_in_decades": 4.2, "rate_over_that_with_D_for_every_moving_H": 1.4}, "forward at 400 °C": {"log10_per_second": {"HSE06": -0.8, "HISS": -2.6, "r²SCAN": -0.2}, "spread_in_decades": 2.4, "rate_over_that_with_D_for_every_moving_H": 1.2}}, "electrons_in_HSE06": {"gap of Si₀.₅Ge₀.₅, eV": 0.74, "start": {"iao_charges": {"H209": -0.12, "Si1": 0.7, "Si10": -0.12}, "hirshfeld_spins": {"Si48": 0.02, "Si44": 0.02, "Si46": 0.02, "Si30": 0.01}}, "top": {"iao_charges": {"H209": -0.07, "Si1": 0.49, "Si10": 0.01}, "hirshfeld_spins": {"Si44": 0.02, "Si48": 0.02, "Si1": 0.01, "Si38": 0.01}}, "end": {"iao_charges": {"H209": -0.12, "Si1": 0.48, "Si10": 0.09}, "hirshfeld_spins": {"Si1": 0.03, "Si10": 0.03, "Si28": 0.02, "Si44": 0.02}}}, "ends_in_r²SCAN": {"start": [{"atom": "H209", "bonds_angstrom": {"Si1": 1.462}}, {"atom": "Si1", "bonds_angstrom": {"H209": 1.462, "O154": 1.642, "Si10": 2.336, "Ge9": 2.357}, "bond_angles_degrees": [105.0, 105.1, 107.1, 107.7, 114.8, 117.4]}, {"atom": "Si10", "bonds_angstrom": {"Si1": 2.336, "Si19": 2.352, "Si4": 2.36, "Ge18": 2.405}, "bond_angles_degrees": [104.4, 106.3, 108.3, 109.7, 111.7, 115.8]}], "end": [{"atom": "H209", "bonds_angstrom": {"Si10": 1.644, "Si1": 1.645}, "bond_angles_degrees": [142.1]}, {"atom": "Si1", "bonds_angstrom": {"H209": 1.645, "O154": 1.671, "Ge9": 2.447}, "bond_angles_degrees": [96.5, 97.5, 104.4]}, {"atom": "Si10", "bonds_angstrom": {"H209": 1.644, "Si19": 2.338, "Si4": 2.352, "Ge18": 2.383}, "bond_angles_degrees": [91.7, 100.9, 106.4, 111.6, 118.6, 127.4]}]}, "near_atoms_in_r²SCAN_angstrom": {"start": {"H209": [-0.8, 1.13, -0.74], "Si1": [-1.37, 0.23, 0.25], "Si10": [0.12, -1.03, 1.54], "O187": [1.2, 1.96, -0.88], "O154": [-2.28, -0.83, -0.61], "O161": [1.85, -1.84, -1.17], "Si4": [1.24, -2.59, 0.17], "Si133": [1.34, 1.66, -2.46], "Ge18": [1.52, 0.37, 2.9], "Ge9": [-2.59, 1.61, 1.72], "O202": [2.15, 0.29, -2.74], "O178": [-0.11, 1.45, -3.14], "Si2": [1.7, 3.13, 0.18], "O205": [0.17, -3.75, -0.34], "Si129": [-3.11, -1.3, -1.91], "Si19": [-1.2, -2.35, 2.97], "O189": [-3.78, 0.01, -2.62], "Si142": [-1.2, 2.39, -3.86], "Ge11": [-2.56, -3.67, 1.5], "O156": [-3.23, 3.3, -0.87], "O207": [-1.61, 3.6, -2.89], "Ge15": [2.92, -3.67, 1.48], "Si6": [-4.14, 2.76, 0.38], "Si28": [0.18, -3.73, 4.28]}, "top, those over 0.1 Å from the start": {"H209": [0.0, 0.0, 0.0], "Si1": [-1.42, 0.52, -0.23], "O187": [1.1, 2.03, -0.88], "Ge9": [-2.48, 1.55, 1.68]}, "end, those over 0.1 Å from the start": {"H209": [-0.17, -0.11, 0.37], "Si1": [-1.46, 0.6, -0.37], "Si10": [0.22, -1.09, 1.63], "Ge9": [-2.48, 1.55, 1.65], "O178": [-0.05, 1.45, -3.25]}}, "other_routes_in_r²SCAN": ["Its end relaxed to the start's bonds, or most of the way."], "run_times": ["r²SCAN relaxation in our DFT code (208 atoms): 57 s on 16 vCPUs (AMD EPYC).", "r²SCAN single point with a search for lower states in our DFT code, 4 runs (208 atoms): 113 to 416 s each on 16 vCPUs (AMD EPYC, Intel Xeon).", "sketches of the reaction's routes from a model of springs: 5 s on 2 vCPUs (AMD EPYC).", "searches for saddles and their ends with a learned potential, and not DFT (208 atoms): 19 s on one shared H100.", "r²SCAN single point in our DFT code, 2 runs (208 atoms): 111 to 144 s each on 16 vCPUs (AMD EPYC, Intel Xeon).", "r²SCAN relaxation of a reaction's end in our DFT code, 4 runs (208 atoms): 145 to 476 s each on 16 vCPUs (AMD EPYC, AMD EPYC 9755, Intel Xeon 6975P-C).", "r²SCAN elastic band in our DFT code (208 atoms): 1,011 s on 32 vCPUs (AMD EPYC).", "HSE06 single point with a search for lower states in our DFT code, 4 runs (208 atoms): 472 to 1,262 s each on 32 vCPUs (AMD EPYC, Intel Xeon).", "HISS single point with a search for lower states in our DFT code, 4 runs (208 atoms): 601 to 1,182 s each on 32 vCPUs (AMD EPYC, Intel Xeon).", "r²SCAN displacements of hydrogen in our DFT code, 3 runs (208 atoms): 471 to 518 s each on 16 vCPUs (AMD EPYC 9755, Intel Xeon 6975P-C)."]}